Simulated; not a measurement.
{"material": "amorphous SiO₂/largely crystalline HfO₂ with an oxide layer of Li, at 3.6×10¹⁴ cations/cm²", "family": "thinner and thicker dipole layers between amorphous silica and largely crystalline hafnia", "design": {"dopant": "Li", "codopant": null, "share": 50, "cations": 4}, "added_cations_1e14_per_cm2": {"Li": 3.63}, "method": "Learned potentials made this structure. NEP89 quenched the two films, and PET-MAD relaxed them, and then, with every mass set to 25 u, melted the middle of the stack at 5000 K, held it at 3200 K for 4.5 ps, cooled it to 1400 K in 9 ps and then to 100 K, and relaxed it. r²SCAN at 500 eV (PAW, Γ point, dipole correction) then relaxed it for up to 12 steps, towards 0.12 eV/Å. Atoms tagged 0 stayed where the potentials put them, and those tagged 2 moved as one body. The undoped stacks' and crystalline oxides' values were calculated beforehand in the DFT code, with the same PAW files. A threshold shift is the vacuum step of a blank, which is the same stack with a layer of HfO₂, less this stack's. The blank's layer has as many cations as this one. What HSE06 adds to the blank is taken from a blank with eight. No cell was tested for whether bonds still join the silica to the hafnia.", "check_against_measurements": "At this dose the method failed its check. With La, Al and Y, mean shifts from the blank were 0.165 V off, where predicting no shift gives 0.166, though the three came out in the measured order. From the stack with no layer, which wasn't the check's zero, they were 0.05 V off. The measured values were interpolated or scaled from other doses, and the other elements and quantities are unchecked at this one. No measured shift was compared for Li.", "limits": "There is no silicon channel, gate metal or fixed charge, and the layer was put at the interface by hand. The potentials have no explicit long-range electrostatics. PET-MAD's energies favour large dipoles more than r²SCAN's do, so it probably exaggerates differences between layers. The slab's free faces can set its gap. The melt's height is fixed by an assumed volume for each oxide, which the added thickness mostly repeats.", "note": "This is one small glass. Its step scatters from glass to glass by 0.6 to 1.2 V, depending on the layer, so only the mean of many is a prediction. A state's shares are as the DFT code divides it among the atoms, and another division would give other shares.", "zero_of_the_shifts": "The blank only adds HfO₂ to HfO₂, which should shift nothing, yet its vacuum step lies 0.21 ± 0.05 V from that of the stack with no layer, for an unknown cause. So the zero of these shifts is unsure by about that much, and those from the blank were mostly more negative than the measured ones.", "threshold_shift_of_all_cells_V": {"mean": -0.721, "standard_error": 0.085, "cells": 127, "mean_from_the_stack_with_no_layer": -0.509}, "r2SCAN": {"vacuum_step_hafnia_less_silica_eV": -1.025, "slab_gap_eV": 4.15, "highest_filled_state_shares": {"O": 0.94, "Si": 0.01, "Hf": 0.04, "Li": 0.01}, "lowest_empty_state_shares": {"O": 0.4, "Si": 0.0, "Hf": 0.6, "Li": 0.0}, "threshold_shift_V": -1.345, "largest_force_left_eV_per_angstrom": 0.103, "dopants": {"Li": {"effective_coordination_number": 2.53, "oxygen_bond_angstrom": 1.926, "share_of_its_oxygens_on_Si": 0.7, "share_of_its_oxygens_on_Hf": 0.7}}, "Si_O_Si_bridges": 43, "oxygens_on_one_Si": 10, "O_O_bonds": 0}, "structure_from_the_learned_potentials": {"cell_angstrom": [10.5, 10.5, 27.0], "elements": "O O Si O Si Si Si O O O O Si O O O O O O O Si O Si O Si O Si Si O O Si O Si O O O O O Si O O Si O Si Si O O Si O O O O Si Si O O O Si O Si O O O O O O O O Si O Si Si O O O O O Hf O O Hf Hf Hf O O Hf O O O O O Hf O O Hf Hf Hf Hf O O O O O Hf O Hf O O O Hf O O O O O O O Hf Hf Hf Hf Hf O Hf Hf O O O O O O Hf O O Hf O O O Hf O O Hf O O O O Li Li Li Li O", "tags": "101011100100100101101010100100100100001110111010000001001110011101100010112121111111211222211212121111211221211222221111112121111111211112211111111111", "positions_angstrom": [[3.32, 1.596, 9.954], [4.858, 1.587, 7.501], [4.991, 6.904, 9.388], [4.294, 5.002, 6.579], [8.443, 3.243, 14.041], [3.945, 1.26, 11.466], [4.352, 5.838, 12.191], [9.667, 4.363, 5.984], [8.791, 8.791, 8.127], [3.294, 4.892, 12.933], [9.619, 6.216, 7.647], [8.195, 3.984, 6.604], [4.222, 6.045, 10.556], [8.882, 0.385, 5.032], [7.023, 5.058, 6.248], [8.484, 2.26, 10.463], [2.601, 3.229, 5.768], [7.208, 2.992, 12.982], [8.848, 1.917, 14.842], [2.325, 1.642, 5.868], [0.892, 3.348, 11.311], [7.65, 1.052, 5.878], [4.384, 7.316, 12.889], [9.894, 7.629, 8.383], [4.592, 10.3, 11.205], [5.708, 5.776, 6.836], [1.197, 8.036, 6.108], [0.856, 8.601, 12.283], [0.794, 8.129, 7.705], [0.125, 5.529, 6.553], [7.031, 0.013, 10.371], [8.999, 10.402, 8.133], [2.305, 1.253, 7.472], [5.772, 5.053, 12.417], [0.942, 1.291, 5.126], [7.701, 0.554, 7.43], [5.988, 5.991, 8.424], [3.509, 1.893, 8.378], [10.129, 10.223, 17.211], [5.777, 8.157, 10.047], [6.179, 3.561, 11.881], [0.524, 9.231, 5.255], [5.958, 9.48, 10.978], [5.646, 8.156, 13.56], [9.575, 3.996, 13.136], [8.339, 3.732, 8.201], [10.334, 4.441, 11.744], [3.242, 3.494, 8.388], [4.696, 9.592, 6.944], [5.389, 7.23, 6.174], [7.774, 2.646, 5.825], [4.857, 0.524, 6.243], [4.173, 8.086, 6.852], [9.169, 4.718, 10.583], [3.883, 7.493, 8.346], [3.593, 0.827, 5.26], [8.182, 3.694, 9.82], [2.341, 9.691, 15.382], [10.423, 7.453, 11.592], [1.544, 5.079, 7.213], [6.196, 0.616, 5.345], [8.931, 0.343, 12.212], [6.669, 3.926, 10.361], [10.194, 7.495, 9.965], [0.556, 6.672, 5.487], [9.498, 0.197, 9.621], [5.0, 2.474, 11.72], [10.387, 0.167, 5.612], [2.803, 8.039, 5.991], [2.924, 4.26, 6.983], [8.461, 0.691, 10.751], [10.269, 0.291, 7.223], [5.067, 2.768, 18.548], [8.482, 1.004, 19.169], [6.132, 4.453, 20.144], [6.664, 7.034, 14.085], [1.857, 6.2, 21.121], [5.001, 6.203, 18.804], [4.407, 0.819, 17.112], [1.942, 6.364, 17.214], [6.666, 6.064, 15.866], [2.302, 1.115, 14.727], [2.612, 6.246, 15.365], [8.519, 7.91, 19.057], [9.542, 0.951, 20.899], [6.588, 0.883, 15.765], [9.925, 2.651, 17.181], [6.131, 0.953, 20.151], [8.328, 2.701, 21.245], [3.187, 7.951, 21.082], [7.02, 6.205, 19.526], [4.979, 9.105, 14.666], [1.698, 3.208, 15.283], [1.858, 9.697, 21.124], [4.125, 7.916, 19.271], [7.021, 2.702, 19.526], [1.623, 9.666, 17.243], [8.326, 6.195, 21.241], [6.438, 8.981, 12.428], [0.45, 5.941, 11.941], [8.944, 9.223, 15.106], [5.238, 4.551, 15.692], [9.544, 4.451, 20.886], [2.859, 1.24, 12.627], [5.469, 2.428, 16.383], [3.183, 0.949, 21.072], [0.106, 2.693, 20.182], [9.053, 7.817, 12.385], [7.021, 9.703, 19.529], [8.641, 4.353, 19.162], [8.747, 6.489, 16.28], [8.326, 9.697, 21.252], [0.105, 6.198, 20.185], [0.105, 9.697, 20.194], [6.13, 7.953, 20.153], [0.818, 4.446, 21.958], [4.083, 4.48, 19.238], [4.131, 0.96, 19.233], [5.628, 9.716, 16.49], [8.93, 4.49, 17.13], [1.399, 3.062, 17.322], [7.375, 2.685, 17.438], [9.543, 7.951, 20.894], [9.892, 9.596, 13.383], [3.185, 4.453, 21.07], [1.828, 1.18, 16.843], [3.128, 8.078, 17.487], [2.572, 9.922, 19.181], [3.047, 4.435, 17.325], [2.579, 6.185, 19.246], [3.319, 4.398, 14.903], [5.107, 9.641, 18.674], [0.817, 0.951, 21.968], [8.629, 1.097, 16.699], [6.16, 7.765, 16.726], [4.072, 2.377, 14.922], [0.416, 4.978, 17.368], [1.856, 2.698, 21.119], [0.816, 7.945, 21.966], [7.496, 9.832, 17.495], [9.053, 8.371, 16.92], [7.088, 5.345, 17.693], [7.979, 4.314, 15.208], [2.583, 2.645, 19.186], [0.62, 0.643, 13.837], [7.892, 6.525, 12.808], [0.949, 1.701, 12.216], [2.358, 3.625, 10.308], [2.999, 8.063, 14.557], [0.536, 7.855, 17.175]]}, "structure_after_r2SCAN": {"cell_angstrom": [10.5, 10.5, 27.0], "elements": "O O Si O Si Si Si O O O O Si O O O O O O O Si O Si O Si O Si Si O O Si O Si O O O O O Si O O Si O Si Si O O Si O O O O Si Si O O O Si O Si O O O O O O O O Si O Si Si O O O O O Hf O O Hf Hf Hf O O Hf O O O O O Hf O O Hf Hf Hf Hf O O O O O Hf O Hf O O O Hf O O O O O O O Hf Hf Hf Hf Hf O Hf Hf O O O O O O Hf O O Hf O O O Hf O O Hf O O O O Li Li Li Li O", "tags": "101011100100100101101010100100100100001110111010000001001110011101100010112121111111211222211212121111211221211222221111112121111111211112211111111111", "positions_angstrom": [[3.322, 1.586, 9.934], [4.858, 1.587, 7.501], [4.987, 6.888, 9.368], [4.294, 5.002, 6.579], [8.483, 3.206, 13.918], [3.964, 1.227, 11.413], [4.345, 5.797, 12.11], [9.667, 4.363, 5.984], [8.791, 8.791, 8.127], [3.272, 4.843, 12.805], [9.619, 6.216, 7.647], [8.195, 3.984, 6.604], [4.202, 5.99, 10.484], [8.882, 0.385, 5.032], [7.023, 5.058, 6.248], [8.474, 2.262, 10.441], [2.601, 3.229, 5.768], [7.245, 2.974, 12.869], [8.868, 1.872, 14.702], [2.325, 1.642, 5.868], [0.932, 3.375, 11.169], [7.65, 1.052, 5.878], [4.392, 7.29, 12.767], [9.894, 7.629, 8.383], [4.58, 10.261, 11.14], [5.708, 5.776, 6.836], [1.197, 8.036, 6.108], [0.886, 8.604, 12.246], [0.794, 8.129, 7.705], [0.125, 5.529, 6.553], [7.008, 0.012, 10.275], [8.999, 10.402, 8.133], [2.305, 1.253, 7.472], [5.76, 5.016, 12.358], [0.942, 1.291, 5.126], [7.701, 0.554, 7.43], [5.988, 5.991, 8.424], [3.509, 1.893, 8.378], [10.157, 10.175, 17.08], [5.786, 8.127, 10.021], [6.181, 3.538, 11.81], [0.524, 9.231, 5.255], [5.961, 9.47, 10.914], [5.652, 8.123, 13.448], [9.642, 3.946, 13.047], [8.339, 3.732, 8.201], [10.374, 4.443, 11.662], [3.242, 3.494, 8.388], [4.696, 9.592, 6.944], [5.389, 7.23, 6.174], [7.774, 2.646, 5.825], [4.857, 0.524, 6.243], [4.173, 8.086, 6.852], [9.161, 4.73, 10.556], [3.883, 7.493, 8.346], [3.593, 0.827, 5.26], [8.178, 3.697, 9.804], [2.302, 9.651, 15.214], [10.452, 7.455, 11.57], [1.544, 5.079, 7.213], [6.196, 0.616, 5.345], [8.844, 0.316, 12.176], [6.653, 3.923, 10.295], [10.201, 7.496, 9.952], [0.556, 6.672, 5.487], [9.496, 0.206, 9.617], [5.03, 2.427, 11.656], [10.387, 0.167, 5.612], [2.803, 8.039, 5.991], [2.924, 4.26, 6.983], [8.422, 0.694, 10.714], [10.269, 0.291, 7.223], [5.097, 2.731, 18.375], [8.527, 0.971, 18.992], [6.168, 4.42, 19.965], [6.676, 7.004, 13.958], [1.893, 6.167, 20.942], [5.04, 6.164, 18.619], [4.415, 0.776, 16.934], [1.974, 6.34, 17.039], [6.687, 6.025, 15.73], [2.294, 1.099, 14.61], [2.628, 6.221, 15.192], [8.557, 7.871, 18.88], [9.578, 0.918, 20.72], [6.597, 0.828, 15.588], [9.952, 2.61, 17.009], [6.166, 0.92, 19.973], [8.364, 2.668, 21.067], [3.223, 7.918, 20.904], [7.056, 6.173, 19.347], [4.962, 9.051, 14.552], [1.708, 3.176, 15.152], [1.893, 9.664, 20.946], [4.162, 7.878, 19.093], [7.056, 2.669, 19.348], [1.646, 9.628, 17.091], [8.362, 6.162, 21.062], [6.456, 8.993, 12.361], [0.474, 5.94, 11.902], [8.937, 9.25, 15.005], [5.271, 4.507, 15.54], [9.58, 4.419, 20.707], [2.863, 1.228, 12.548], [5.499, 2.379, 16.209], [3.219, 0.916, 20.893], [0.142, 2.66, 20.004], [9.078, 7.812, 12.351], [7.056, 9.67, 19.35], [8.684, 4.306, 18.988], [8.779, 6.451, 16.11], [8.362, 9.664, 21.073], [0.141, 6.166, 20.006], [0.14, 9.664, 20.015], [6.166, 7.92, 19.974], [0.853, 4.413, 21.78], [4.121, 4.448, 19.061], [4.165, 0.93, 19.061], [5.644, 9.679, 16.342], [8.982, 4.457, 16.962], [1.418, 3.024, 17.181], [7.398, 2.631, 17.272], [9.578, 7.918, 20.716], [9.9, 9.622, 13.308], [3.221, 4.42, 20.892], [1.841, 1.137, 16.725], [3.175, 8.05, 17.304], [2.604, 9.88, 19.016], [3.077, 4.402, 17.136], [2.622, 6.152, 19.066], [3.335, 4.359, 14.794], [5.137, 9.614, 18.516], [0.853, 0.918, 21.789], [8.664, 1.043, 16.542], [6.208, 7.724, 16.601], [4.077, 2.343, 14.782], [0.456, 4.944, 17.221], [1.892, 2.665, 20.94], [0.852, 7.913, 21.787], [7.518, 9.798, 17.342], [9.084, 8.324, 16.78], [7.14, 5.295, 17.534], [7.998, 4.278, 15.064], [2.62, 2.622, 19.018], [0.613, 0.682, 13.693], [7.953, 6.479, 12.743], [1.001, 1.713, 12.066], [2.489, 3.719, 10.336], [2.95, 8.044, 14.352], [0.563, 7.811, 17.004]]}, "run_times": ["melt and quench of 2 cells with the learned potential PET-MAD, 64 runs (150 atoms): 2,123 to 4,184 s each on 4 vCPUs (AMD EPYC, Intel Xeon).", "r²SCAN relaxation, 127 runs (150 atoms): 63 to 584 s each on 16 vCPUs (AMD EPYC, Intel Xeon).", "HSE06 single point, 4 runs (150 atoms): 293 to 664 s each on 16 vCPUs (AMD EPYC)."]}